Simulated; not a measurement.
{"step": "SiN(CH3)2* + H* → HN(CH3)2* + Si*", "face": "NiSi₂(111)", "about": "Part of a network of reactions for the thermal atomic layer deposition of NiSi2 on itself. The slab was cut from the crystal at rev-vdW-DF2's lattice (a = 5.437 Å), and is 10.9 Å thick, with its lowest 50% of atoms held and Si outermost. In rev-vdW-DF2 it had the lowest surface energy of 18 endings of 9 low-index faces that aren't polar, each in its smallest cell, at chemical potentials midway between those of the film's equilibria with its two neighbouring solids. In rev-vdW-DF2's tests of this slab with Cl, CO and an adatom, a finer k-mesh than the energies' moved an energy of adsorption by up to 0.02 eV (2.5%), a wider cell (where the site was the same) by 0.009 eV (1.1%), and more held layers by 0.01 eV (1.2%), where the percentages are of those energies' mean size.", "method": "Plane-wave PAW DFT in our DFT code. rev-vdW-DF2 made the structures and vibrations, from starts that learned potentials proposed, and r²SCAN+rVV10, optB88-vdW and RPBE are single points on those structures. optB88-vdW is close kin to rev-vdW-DF2, so their agreement shows little, and RPBE has no dispersion, so it binds large fragments too weakly. A star marks what is adsorbed. Each fragment is alone in its cell on a clean face, where a film that grows is crowded and rough. Energies are electronic, with no zero-point energy unless they say so. The slab is Ni36Si72, with its lowest 54 atoms held, in a cell of 1.15 nm² by 27.5 Å, with a dipole correction. Its k-mesh is 2×2 shifted for structures and 3×3 shifted for energies, which are extrapolated from a Gaussian smearing of 0.2 eV. Each energy had a search for lower electronic states. rev-vdW-DF2's also tested for a magnet, and the other methods have spin only where it found one. Wavenumbers are with the slab held still, so by the reduced mass the stretch of a bond to one of its atoms is too low, by up to about half where that atom is much the lighter. Reactants and products are each at their lowest found, and apart, from runs that aren't among those timed here. Atoms count as bonded within 1.22 times the sum of their covalent radii plus 0.1 Å, and hollows of different stacking aren't told apart.", "search": "The learned potential PET-MAD began 36 scans and 80 guesses with the bonds half made, and refined the lowest. Another learned potential climbed from 32 copies of the lowest tops. DFT tried 1 of the lowest paths, and a lower one may exist. Moves between sites and conformers are taken to be faster than the step. One calculator jumped between all these structures, which is the likely cause of any warning on its trajectory's energy.", "known_errors": ["Against 15 barriers of small molecules on Ru, Rh, Ir and NiAl, derived from measurements (three are those of functionals that match molecular beams, one of them RPBE), the mean absolute error was 0.41 eV (46% of the mean size) in rev-vdW-DF2, 0.50 (55%) in r²SCAN+rVV10, 0.35 (39%) in optB88-vdW and 0.16 (18%) in RPBE. On average rev-vdW-DF2 put the 7 from the gas 0.56 eV (77%) too low, the 5 splittings on the surface 0.29 eV (31%) too low and the 3 recombinations 0.28 eV (22%) too high. In rev-vdW-DF2, 29 differences between them of over 0.2 eV (0.87 on average) were 58% off, and 86% had the right sign. So rev-vdW-DF2 missed our pass mark (0.2 eV and 25%, with differences under 50% off and 85% right in sign). RPBE met it. Trends between faces are barely tested. No measured case had a halogen, a precursor or a large ligand, or was on Mo or a silicide.", "A random 162 steps were searched again on PET-MAD alone, about three times as hard and from another seed. In rev-vdW-DF2 its top was over 0.1 eV lower (about 14% of a typical barrier) in 24, and that much higher in 11. Only 10 of the lower ones were converged saddles that lead to the products, and those were at most 0.5 eV lower.", "As a test of the program alone, VASP made r²SCAN+rVV10 single points on the same structures for 1099 steps of smaller fragments without spin. Its barriers differed from our DFT code's by a mean 0.004 eV (0.6% of their mean size), and by at most 0.03."], "outcome": "The top is a saddle that was converged on DFT's forces, with a negative curvature along its mode. DFT relaxations from its two sides gave the structures before and after it. Those could stop at 0.05 eV/Å, so either may be a shelf and no true minimum. It's the highest point of a path of several stages, not all of which DFT followed.", "top_above_the_reactants_eV": {"rev-vdW-DF2": 0.93, "r²SCAN+rVV10": 1.06, "optB88-vdW": 0.96, "RPBE": 0.74, "range": "0.32 eV, 35% of their mean size (0.13 eV without RPBE)"}, "reaction_energy_eV": {"rev-vdW-DF2": 0.03, "r²SCAN+rVV10": 0.13, "optB88-vdW": 0.04, "RPBE": -0.16, "range": "0.29 eV, of values near zero (0.10 eV without RPBE)", "signs": "differ, but only by RPBE's"}, "rates": {"about": "By transition-state theory, at kT/h over the highest in free energy of the top and the two sides, with no tunnelling, diffusion or count of equivalent paths. Where two fragments meet, a constant is per site, and is to be multiplied by both coverages. The adsorbate's atoms vibrate harmonically on a rigid slab, with imaginary modes and those under 50 cm⁻¹ raised to that, which understates the entropy of what is loosely bound.", "°C": [200, 300, 400], "forward": {"rev-vdW-DF2_zero_point_change_to_the_top_eV": -0.06, "rev-vdW-DF2_prefactor_over_the_top_at_300_°C_per_s": "4.3e+13", "log10_rate_constant_per_s": {"rev-vdW-DF2": [4.3, 6.0, 7.2], "r²SCAN+rVV10": [2.9, 4.8, 6.2], "optB88-vdW": [4.1, 5.8, 7.0], "RPBE": [6.3, 7.6, 8.6], "range": [3.4, 2.8, 2.4], "range_without_RPBE": [1.4, 1.2, 1.0]}}, "backward": {"rev-vdW-DF2_zero_point_change_to_the_top_eV": -0.2, "rev-vdW-DF2_prefactor_over_the_top_at_300_°C_per_s": "7.7e+12", "log10_rate_constant_per_s": {"rev-vdW-DF2": [5.4, 6.7, 7.7], "r²SCAN+rVV10": [5.0, 6.5, 7.5], "optB88-vdW": [5.3, 6.7, 7.7], "RPBE": [5.4, 6.8, 7.7], "range": [0.4, 0.3, 0.2], "range_without_RPBE": [0.4, 0.2, 0.2]}}}, "in_rev-vdW-DF2": {"apart": {"SiN(CH3)2*": "N to 1 Si; Si to 1 Ni and 2 Si", "H*": "H to 1 Si", "HN(CH3)2*": "N to 1 Si", "Si*": "Si to 1 Ni and 3 Si"}, "along_the_path": {"before": {"eV_against_the_top_on_the_structures_mesh": -0.55, "parting_N5–Si10_Å": 1.72, "forming_N5–H11_Å": 2.67, "bonded": "Si to 1 Ni and 2 Si; H to 1 Si"}, "top": {"eV_against_the_top_on_the_structures_mesh": 0.0, "parting_N5–Si10_Å": 1.84, "forming_N5–H11_Å": 1.44, "bonded": "Si to 1 Ni and 2 Si; H to 1 Si"}, "after": {"eV_against_the_top_on_the_structures_mesh": -0.34, "parting_N5–Si10_Å": 1.99, "forming_N5–H11_Å": 1.05, "bonded": "Si to 1 Ni and 2 Si"}}, "at_the_top": {"bonds_to_the_slab_Å": {"Si10–Si(s)": [2.42, 2.42], "Si10–Ni(s)": [2.65], "H11–Si(s)": [1.68]}, "own_bonds_Å": {"C1–N5": 1.47, "N5–C6": 1.47, "N5–Si10": 1.84}, "bader_charge_e": 0.01, "bader_charges_e": {"C1": 0.31, "N5": -1.28, "C6": 0.31, "Si10": 0.65}, "work_function_eV": {"clean": 4.74, "with_it": 3.99}, "d_band_centre_of_the_bonded_atoms_when_clean_eV": -2.67, "largest_move_of_a_slab_atom_Å": 0.12, "wavenumbers_cm-1": "1009i 63 96 105 132 175 182 190 203 342 346 426 608 901 990 1029 1088 1090 1144 1197 1221 1387 1417 1424 1436 1438 1454 2918 2920 2975 2979 3010 3012", "structure_Å": "C1 0.00 0.00 3.34; H2 0.51 0.38 4.24; H3 -0.91 -0.53 3.65; H4 -0.29 0.85 2.71; N5 0.86 -0.92 2.58; C6 1.22 -2.12 3.34; H7 0.30 -2.65 3.64; H8 1.80 -1.87 4.25; H9 1.82 -2.79 2.71; Si10 2.23 -0.13 1.62; H11 -0.04 -1.44 1.58; Ni(s) 1.38 -0.63 -0.84; Si(s) 3.28 -1.68 0.09; Si(s) 1.41 1.55 0.09; Si(s) -0.57 -1.75 0.02"}}, "run_times": ["a search for a fragment's poses with the learned potential PET-MAD (118 atoms): 724 s on 16 vCPUs (Intel Xeon).", "a search for a step's saddles with the learned potential PET-MAD (119 atoms): 3,799 s on 16 vCPUs (AMD EPYC).", "rev-vdW-DF2 search for a saddle and its ends in our DFT code, with the learned potential PET-MAD choosing the steps (119 atoms): 1,388 s on 16 vCPUs (Intel Xeon).", "rev-vdW-DF2 relaxation of a slab in our DFT code (108 atoms): 33 s on 16 vCPUs (AMD EPYC).", "rev-vdW-DF2 single point on a slab in our DFT code, with a search for lower electronic states, 3 runs (108 to 119 atoms): 26 to 305 s each on 16 vCPUs (AMD EPYC).", "r²SCAN+rVV10 single point on a slab in our DFT code, with a search for lower electronic states, 2 runs (108 to 119 atoms): 128 to 174 s each on 16 vCPUs (AMD EPYC).", "optB88-vdW single point on a slab in our DFT code, with a search for lower electronic states, 2 runs (108 to 119 atoms): 47 to 51 s each on 16 vCPUs (AMD EPYC).", "RPBE single point on a slab in our DFT code, with a search for lower electronic states, 2 runs (108 to 119 atoms): 41 to 45 s each on 16 vCPUs (AMD EPYC).", "searches for saddles and their ends with a learned potential, and not DFT (119 atoms): 20 s on one shared H100.", "rev-vdW-DF2 force constants of an adsorbate by finite differences in our DFT code, 2 runs (119 atoms): 463 to 631 s each on 16 vCPUs (AMD EPYC)."]}